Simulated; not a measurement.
{"formula": "Ni2CuZn3", "space_group": "P4/mmm", "property": "plasma frequency and Fermi velocity", "method": {"name": "r²SCAN", "program": "The DFT code and BoltzTraP2 26.3.1", "known_error": "In our tests on 28 metals, its plasma frequencies missed the measured ones by 13% in the median and were mostly too high, most of all in the magnets Fe and FeSn, at 1.7 and 2.6 times the measured."}, "notes": ["BoltzTraP2 interpolated the bands from 270 irreducible k-points. The sums over the Fermi surface are at 300 K, without spin–orbit coupling. The plasma frequency is Drude's, unscreened. All electrons are taken to have one mean free path λ, which isn't calculated. Correlations that make electrons heavier are left out."], "structure": {"cell": {"a": 2.689, "c": 9.846}, "sites": [["Ni", "2g", 0, 0, 0.3377], ["Cu", "1a", 0, 0, 0], ["Zn", "1d", 0.5, 0.5, 0.5], ["Zn", "2h", 0.5, 0.5, 0.1757]], "relaxed_in": "r²SCAN", "starting_structure": "a calculated one from the Alexandria database"}, "values": {"plasma_frequency_eV": 6.51, "rms_fermi_velocity_1e5_m_per_s": 7.54, "resistivity_times_mean_free_path_1e-16_ohm_m2": 9.43, "lowest_plasma_frequency_eV": 5.99, "highest_plasma_frequency_eV": 7.44, "resistivity_times_mean_free_path_along_best_axis_1e-16_ohm_m2": 8.31, "resistivity_times_mean_free_path_along_worst_axis_1e-16_ohm_m2": 10.1}, "ground_state": {"method": "r²SCAN", "program": "dft", "energy_above_hull_meV_per_atom": 3, "magnetic_order": "none"}, "notes_on_the_results": {"notes": ["The plasma frequency is 5.99 eV in the ab plane and 7.44 along c, with a root mean square of 6.51. On their own k-mesh, these sums have 0.34 states per eV and atom at the Fermi level.", "The resistivity times λ is 10.1 × 10⁻¹⁶ Ω m² in the ab plane and 8.31 along c, with a harmonic mean of 9.43."]}, "run_times": {"this_property": ["r²SCAN single point with band energies, 3 runs (6 atoms, 600 k-points): from 12 s (bands at 110 k-points) to 22 s (bands at 320 k-points) on 4 vCPUs (AMD EPYC), summing to 53 s.", "BoltzTraP2, band interpolation and Boltzmann transport, 2 runs (6 atoms, 8 bands): 24 s (270 irreducible k-points) and 33 s (110 irreducible k-points) on 4 vCPUs (AMD EPYC).", "Together these used 7.3 vCPU-minutes."]}}